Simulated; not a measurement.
{"molecule": "NiF(dmap)", "what": "The cross section and rate for the ionisation of (1-dimethylamino-2-propoxo)fluoronickel by electrons, with its polarisability, in the gas", "formula": "C5H12FNNiO", "ligands": {"dmap": "1-dimethylamino-2-propoxo"}, "about": "Each species is calculated as one molecule in vacuum, in its lowest form found. Molecules are chosen to fill series, and some have never been made.", "series": ["The ions of Ni(dmap)X, in the gas", "The ions of NiFX, in the gas", "The ions of NiF₂₋ₙ(dmap)ₙ, in the gas"], "method": {"structure": "The lowest form found of the neutral, a triplet, from starts that the learned potential OrbMol-v2 proposed. It was relaxed in ωB97X-D3(BJ), in PySCF.", "cross_section": "The binary-encounter-Bethe (BEB) model of Kim and Rudd (Phys. Rev. A 50, 3954), a formula with no fitted constant, on the binding and kinetic energies of Hartree–Fock orbitals from PySCF 2.15.1. Those are in def2-TZVP. The level with the largest share (41%) of the orbital that ωB97X-D3(BJ)'s ion lacks is moved to ωB97M-V's vertical ionisation energy, as is any that lies above that, and the others keep Hartree–Fock's energies, which are often too deep. The rates depend strongly on those levels, so they're rougher than the peak. It's the total over all the ions that a collision gives, but leaves out excitation followed by autoionisation. Orbitals of like energies are listed together. Atoms beyond Ne have that basis uncontracted, and SBKJC core potentials, after Huo and Kim (Chem. Phys. Lett. 319, 576). Ionisation from those cores is left out.", "on_G₀W₀'s_levels": "The same sum, on ωB97X-D3(BJ)'s orbitals in that basis, with their binding energies from PySCF's G₀W₀ (density-fitted, by analytic continuation), and with no level moved. Each estimates a band of the photoelectron spectrum, without spin–orbit coupling, though beyond about 20 eV a real band often breaks up into satellites. Levels that DFT puts deeper than 40 eV only keep DFT's energies, and are marked so. A level's make-up is Löwdin's, in the free atoms' orbitals. Each spin has levels of its own, which only roughly stand for the ion's multiplets.", "dipole_and_polarisability": "ωB97M-V without its VV10 term, in PySCF, with all electrons in x2c-TZVPPall and diffuse functions. The polarisability is the electronic part alone, from the dipole in small static fields."}, "checks_against_measurements": ["On 1 measured peak cross section of a transition metal's compound, BEB on Hartree–Fock's levels is off by 0.30 Å² (2.0%), but that is too few to judge. BEB on G₀W₀'s levels is off by 9.7%.", "The rates, and the cross sections away from the peak, aren't checked.", "On 23 measured first photoelectron bands of transition metals' compounds (mostly closed shells), G₀W₀ is off by a mean of 0.25 eV (2.6%) and at most 0.7 eV, which passes the limit of 5% that was set beforehand. Their deeper levels aren't checked.", "On 16 measured polarisabilities (of hydrides, halides, three metallocenes and OsO4), ωB97M-V is off by a mean of 0.31 Å³ (3.6%), which passes the limit of 6% that was set beforehand, as do its trends. It had no case like this one, so this counts as unchecked."], "doubts": ["Some of these results are doubtful; see the notes after them."], "vertical_ionisation_energy_eV": {"ωB97M-V": 8.97, "PBE0-D3(BJ)": 8.67, "r²SCAN-D4": 8.09, "B2GP-PLYP-D3(BJ)": 9.37}, "Hartree–Fock_orbitals_[binding_eV,kinetic_eV,electrons]": [[10.8, 63.3, 1], [10.9, 51.6, 1], [11.1, 67.4, 1, "moved to the ionisation energy"], [11.4, 61.6, 1], [11.7, 51.9, 1], [12.0, 45.5, 1], [13.6, 43.7, 1], [13.6, 64.5, 1], [13.7, 54.7, 1], [13.8, 48.6, 1], [14.1, 66.5, 1], [14.2, 55.3, 1], [14.4, 76.2, 4], [14.5, 109.9, 1], [14.6, 41.6, 1], [14.7, 57.9, 1], [14.7, 90.1, 1], [14.9, 31.7, 2], [15.4, 43.4, 1], [15.5, 36.8, 1], [15.6, 82.4, 1], [15.7, 30.8, 1], [15.7, 56.6, 1], [15.9, 43.5, 1], [16.1, 168.0, 1], [16.6, 88.0, 1], [16.9, 49.7, 1], [17.3, 101.2, 1], [17.5, 76.3, 1], [17.7, 117.0, 1], [18.2, 68.5, 2], [18.5, 58.2, 1], [18.5, 167.4, 2], [18.9, 34.0, 1], [19.2, 144.3, 1], [19.4, 166.2, 1], [20.3, 154.9, 1], [20.7, 232.3, 1], [21.3, 40.1, 1], [21.8, 95.5, 1], [23.2, 41.2, 2], [26.0, 37.3, 2], [26.8, 36.9, 2], [28.0, 42.2, 2], [34.3, 55.1, 2], [35.4, 59.4, 2], [39.4, 105.1, 2], [85.7, 125.5, 3], [92.8, 127.5, 3], [132.3, 66.2, 1], [138.3, 66.9, 1], [306.4, 436.0, 10], [424.7, 601.9, 2], [557.6, 794.4, 2], [712.2, 1013.4, 2]], "BEB_cross_section_Å²": {"10 eV": 0.0526, "12 eV": 0.274, "15 eV": 1.18, "20 eV": 4.42, "30 eV": 10.1, "50 eV": 15.9, "70 eV": 17.9, "100 eV": 18.4, "200 eV": 15.9, "500 eV": 10.1, "1000 eV": 6.34}, "its_peak": {"eV": 94, "Å²": 18.4}, "BEB_rate_coefficient_for_Maxwellian_electrons_m³_per_s": {"kT = 2 eV": {"value": 2.1e-16, "with_the_methods'_highest_and_lowest_ionisation_energies": [2e-16, 2.7e-16]}, "kT = 3 eV": {"value": 2e-15, "with_the_methods'_highest_and_lowest_ionisation_energies": [2e-15, 2.3e-15]}, "kT = 5 eV": {"value": 1.6e-14, "with_the_methods'_highest_and_lowest_ionisation_energies": [1.6e-14, 1.7e-14]}, "kT = 10 eV": {"value": 9.9e-14, "with_the_methods'_highest_and_lowest_ionisation_energies": [9.9e-14, 1e-13]}}, "on_G₀W₀'s_levels": {"G₀W₀_levels_[binding_eV,kinetic_eV,electrons,make-up]": [[9.1, 109.5, 1, "33% O 2p, 25% N 2p"], [9.6, 78.6, 1, "67% O 2p"], [9.7, 64.2, 1, "63% O 2p"], [9.7, 104.6, 1, "48% O 2p, 22% Ni 3d"], [10.4, 79.9, 1, "31% O 2p"], [10.4, 170.8, 1, "52% Ni 3d, 31% F 2p"], [10.5, 226.7, 1, "93% Ni 3d"], [10.8, 113.8, 2, "35% Ni 3d, 24% N 2p"], [11.3, 138.7, 1, "52% F 2p, 30% Ni 3d"], [11.8, 144.2, 1, "42% Ni 3d, 30% F 2p"], [12.0, 111.6, 1, "76% F 2p"], [12.4, 87.0, 1, "87% F 2p"], [12.4, 142.2, 2, "48% Ni 3d"], [12.7, 85.0, 1, "54% F 2p"], [12.8, 42.7, 1, "48% C 2p, 25% H 1s"], [13.0, 73.2, 2, "36% C 2p"], [13.1, 55.2, 1, "44% C 2p, 25% H 1s"], [13.3, 102.4, 1, "32% Ni 3d, 32% C 2p"], [13.6, 58.4, 2, "42% C 2p, 22% H 1s"], [13.6, 85.3, 1, "39% C 2p, 23% Ni 3d"], [13.7, 103.2, 1, "32% Ni 3d, 29% C 2p"], [13.9, 63.4, 1, "36% C 2p, 26% F 2p"], [14.0, 36.9, 1, "53% C 2p, 34% H 1s"], [14.0, 49.8, 1, "44% C 2p, 29% H 1s"], [14.2, 174.0, 1, "66% Ni 3d"], [14.4, 74.6, 2, "42% C 2p, 21% H 1s"], [14.6, 35.9, 1, "57% C 2p, 27% H 1s"], [14.9, 31.2, 1, "59% C 2p, 34% H 1s"], [15.0, 44.9, 2, "52% C 2p, 26% H 1s"], [15.3, 94.8, 1, "30% C 2p, 27% Ni 3d"], [15.9, 37.8, 1, "49% C 2p, 20% H 1s"], [16.0, 47.2, 1, "45% C 2p"], [16.6, 40.1, 1, "44% C 2p"], [16.6, 50.3, 1, "41% C 2p"], [17.1, 33.5, 2, "50% C 2p, 21% N 2p"], [17.3, 28.6, 1, "52% C 2p, 21% N 2p"], [17.4, 32.5, 1, "49% C 2p, 23% N 2p"], [19.3, 41.8, 2, "30% C 2p, 26% H 1s"], [20.8, 40.5, 2, "32% H 1s, 28% C 2s"], [23.1, 38.3, 2, "46% C 2s, 26% H 1s"], [23.9, 38.0, 2, "46% C 2s, 29% H 1s"], [24.5, 43.9, 2, "46% C 2s"], [29.3, 60.8, 2, "34% O 2s, 22% N 2s"], [30.0, 53.4, 1, "26% C 2s, 24% N 2s"], [30.2, 55.4, 1, "28% O 2s, 25% C 2s"], [33.5, 106.4, 2, "94% F 2s"], [74.0, 125.2, 3, "100% Ni 3p", "DFT's"], [76.8, 126.5, 3, "100% Ni 3p", "DFT's"], [115.0, 65.9, 1, "99% Ni 3s", "DFT's"], [117.7, 66.4, 1, "99% Ni 3s", "DFT's"], [280.5, 435.5, 10, "99% C 1s", "DFT's"], [393.8, 601.4, 2, "100% N 1s", "DFT's"], [521.9, 793.9, 2, "100% O 1s", "DFT's"], [670.9, 1012.9, 2, "100% F 1s", "DFT's"]], "BEB_cross_section_Å²": {"10 eV": 0.0634, "12 eV": 0.531, "15 eV": 2.05, "20 eV": 6.08, "30 eV": 12.7, "50 eV": 19.1, "70 eV": 21.2, "100 eV": 21.7, "200 eV": 18.7, "500 eV": 11.9, "1000 eV": 7.43}, "its_peak": {"eV": 92, "Å²": 21.7}, "BEB_rate_coefficient_for_Maxwellian_electrons_m³_per_s": {"kT = 2 eV": 3.5e-16, "kT = 3 eV": 3.1e-15, "kT = 5 eV": 2.2e-14, "kT = 10 eV": 1.3e-13}, "agreement": "Its first level, at 9.12 eV, is 1% above ωB97M-V's vertical ionisation energy without its spin–orbit shift. Its peak is 18% above that on Hartree–Fock's levels, and its rate at kT = 3 eV is 50% above theirs."}, "in_ωB97M-V": {"dipole_moment_D": 4.92, "mean_polarisability_Å³": 14.5}, "atoms_in_ωB97X-D3(BJ)_Å": "Ni 0.000 0.000 0.000; F 0.976 1.420 -0.451; O -1.270 -1.218 0.320; C -0.866 -2.320 1.093; C -1.598 -3.583 0.654; C 0.655 -2.497 0.973; N 1.321 -1.180 1.056; C 1.367 -0.667 2.432; C 2.664 -1.188 0.466; H -1.119 -2.130 2.157; H -1.296 -4.455 1.257; H -2.683 -3.441 0.762; H -1.385 -3.794 -0.406; H 1.060 -3.193 1.732; H 0.877 -2.909 -0.024; H 1.778 0.352 2.422; H 1.999 -1.309 3.073; H 0.353 -0.632 2.853; H 3.346 -1.850 1.031; H 3.059 -0.162 0.464; H 2.606 -1.536 -0.575", "notes_on_the_results": {"doubts": ["In ωB97M-V, NiF(dmap)⁺ at the neutral's structure is a mixture of spins (⟨S²⟩ is 1.09, against 0.75 for a pure doublet), and no energy is corrected for that.", "In B2GP-PLYP-D3(BJ), NiF(dmap)⁺ at the neutral's structure slid away from the electronic state that it started in."]}, "run_times": ["ωB97X-D3(BJ) relaxations of a neutral species, with its vibrations, and its single points in four functionals and with spin–orbit coupling, and its ions at that structure, its Hartree–Fock orbitals and its dipole in small fields, in PySCF (21 atoms): 3,249 s on 8 vCPUs (AMD EPYC).", "ωB97X-D3(BJ) single points of a neutral and its cation, with the neutral's Hartree–Fock orbitals and G0W0 levels, in PySCF (21 atoms): 555 s on 8 vCPUs (AMD EPYC)."]}